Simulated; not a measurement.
{"material": "PbFI on PbI₂", "family": "stacked monolayers of unlike semiconductors", "design": {"first": "PbI2", "second": "PbFI"}, "what": "The band offsets of one monolayer on another. The barrier for an electron is the second sheet's conduction edge less the first's, and for a hole the first's valence edge less the second's. Where a sheet's two faces are of different elements, the one named last faces the other sheet. A polar sheet's free structure may be given either way up. No sheet's stability was tested. Structures are Cartesian, in Å.", "method": "The programs are VASP 6.6.1 (our patched build r9) and our DFT code, both without spin polarisation. Each free sheet is relaxed in r²SCAN+rVV10 in VASP, within its structure type, after a rough relaxation in PBEsol. Its band edges against the vacuum are from HSE06 in VASP, plus a shift by spin–orbit coupling. Its r²SCAN edges, which are given for comparison, are also VASP's, without the coupling. For PbI₂, the spin–orbit shift is the difference between HSE06's bands with and without the coupling, in our DFT code. That sheet's bands are then interpolated onto a finer k-mesh, with the help of r²SCAN's bands with the coupling, also from our DFT code. For PbFI, the spin–orbit shift is the difference between HSE06's bands with and without the coupling, in our DFT code. That sheet's bands are then interpolated onto a finer k-mesh, with the help of r²SCAN's bands with the coupling, also from our DFT code. A slightly strained common cell gives the spacing, the binding and the dipole that joining makes, which is added to the offsets. The stack is relaxed in r²SCAN+rVV10 in VASP, with no dipole correction, and then in our DFT code, with a dipole correction, to forces of 0.03 eV/Å. Its binding and dipole are from single points in r²SCAN+rVV10 in our DFT code, with a dipole correction and without spin–orbit coupling. The common cell stands for a twisted or incommensurate stack, on which the spacing and binding depend. The sheets' mixing of states and screening of each other are left out, as are excitons, and an alloy is one ordered cell. The check against measurements used only VASP, with spin–orbit shifts from r²SCAN, so the steps in our DFT code are untested against measurement.", "check_against_measurements": {"summary": "No barrier for electrons was scored against a measurement in this family. Five between dichalcogenides of Mo, W or Pt were missed by 0.07 eV on average (Baranowski 2017, Li 2021, Catanzaro 2023, Zhao 2024, Zhang 2025). The one that was found for another sheet, from MoS₂ into BN, is converted from two measurements for holes that disagree (Xing 2020, Huberich 2026), and the calculation is 1.3 eV under their mean. The barrier for holes failed its check, mostly through doubtful measurements that it missed by up to 2.8 eV, as from WSe₂ into SnS₂ (Zribi 2019). It was 0.4 to 0.5 eV too small into BN from three dichalcogenides (Ulstrup 2019, Sushko 2020, Magorrian 2022), and 0.4 too large from MoSe₂ into PbI₂ (Xiao 2020). From WS₂ into GaS it is 0.97 eV, against 0.58 for stoichiometric GaS and 0.92 for a sulphur-poor film (Lu 2021). The least change below is a guess from those misses. No binding energy was checked.", "properties": {"barrier for electrons": {"bar": "unchecked", "least_change_taken_as_resolved": "0.6 eV"}}, "failed": {"barrier for holes": "an error in a change of 1.12 eV, against a bar of 0.35 and 1.07 for predicting no change, mostly through three doubtful measurements among nine"}}, "caution": "Some of these results are doubtful; see the notes after them.", "first": {"name": "PbI2", "formula": "PbI2", "structure_type": "octahedra, like CdI₂", "edges_against_the_facing_vacuum_eV": {"r2SCAN": {"valence": -6.648, "conduction": -3.652}, "HSE06": {"valence": -6.923, "conduction": -3.611}, "HSE06_with_spin_orbit_shift": {"valence": -6.747, "conduction": -4.297}}, "edges_in_this_cell's_zone": ["0.29 Å⁻¹ from Γ", "Γ"], "gap_eV": 2.45, "least_direct_gap_eV": 2.702, "vacuum_rise_from_far_to_facing_side_eV": 0.0, "before_relaxing": {"symbols": ["I", "Pb", "I"], "cell": [[4.4902, 0.0, 0.0], [-2.2451, 3.888627, 0.0], [0.0, 0.0, 17.543427]], "positions": [[0.0, 2.592418, 7.0], [0.0, 0.0, 8.771713], [2.2451, 1.296209, 10.543427]]}, "relaxed": {"symbols": ["I", "Pb", "I"], "cell": [[4.564774, 0.0, 0.0], [-2.282387, 3.95321, 0.0], [0.0, 0.0, 17.767776]], "positions": [[-0.0, 2.635473, 7.0], [-0.0, 0.0, 8.883888], [2.282387, 1.317737, 10.767776]]}}, "second": {"name": "PbFI", "formula": "PbIF", "structure_type": "square, like PbFCl", "edges_against_the_facing_vacuum_eV": {"r2SCAN": {"valence": -6.856, "conduction": -4.096}, "HSE06": {"valence": -7.173, "conduction": -3.957}, "HSE06_with_spin_orbit_shift": {"valence": -6.851, "conduction": -4.159}}, "edges_in_this_cell's_zone": ["0.31 Å⁻¹ from Γ", "Γ"], "gap_eV": 2.692, "least_direct_gap_eV": 3.078, "vacuum_rise_from_far_to_facing_side_eV": 0.0, "before_relaxing": {"symbols": ["I", "Pb", "F", "F", "Pb", "I"], "cell": [[3.944, 0.0, 0.0], [0.0, 3.944, 0.0], [0.0, 0.0, 20.2392]], "positions": [[0.0, 1.972, 7.0], [1.972, 0.0, 8.89], [0.0, 0.0, 10.1196], [1.972, 1.972, 10.1196], [0.0, 1.972, 11.3492], [1.972, 0.0, 13.2392]]}, "relaxed": {"symbols": ["I", "Pb", "F", "F", "Pb", "I"], "cell": [[4.173174, 0.0, 0.0], [0.0, 4.173174, 0.0], [0.0, 0.0, 20.123695]], "positions": [[0.0, 2.086587, 7.0], [2.086587, 0.0, 8.608933], [0.0, 0.0, 10.061847], [2.086587, 2.086587, 10.061847], [0.0, 2.086587, 11.514761], [2.086587, 0.0, 13.123695]]}}, "alignment": "type I, with both carriers lowest in PbI₂", "barriers_from_first_into_second_eV": {"electron": 0.138, "hole": 0.104}, "stack": {"principal_strains": [[0.0083, -0.025], [0.027, -0.0081]], "spacing_A": 3.681, "rigid_binding_meV_per_A2": 9.3, "rise_of_second_sheet_by_the_dipole_eV": -0.0, "before_relaxing": {"symbols": ["I", "Pb", "I", "I", "Pb", "I", "I", "Pb", "I", "I", "Pb", "I", "I", "Pb", "I", "I", "Pb", "I", "I", "Pb", "I", "I", "Pb", "I", "I", "Pb", "I", "I", "Pb", "I", "I", "Pb", "I", "I", "Pb", "I", "I", "Pb", "F", "F", "Pb", "I", "I", "Pb", "F", "F", "Pb", "I", "I", "Pb", "F", "F", "Pb", "I", "I", "Pb", "F", "F", "Pb", "I", "I", "Pb", "F", "F", "Pb", "I", "I", "Pb", "F", "F", "Pb", "I", "I", "Pb", "F", "F", "Pb", "I", "I", "Pb", "F", "F", "Pb", "I", "I", "Pb", "F", "F", "Pb", "I", "I", "Pb", "F", "F", "Pb", "I", "I", "Pb", "F", "F", "Pb", "I", "I", "Pb", "F", "F", "Pb", "I"], "cell": [[13.44783, 0.0, 0.0], [-4.914288, 15.830804, 0.0], [0.0, 0.0, 27.563471]], "positions": [[6.472103, 9.234636, 7.0], [6.400157, 11.873103, 8.883888], [4.194825, 10.553869, 10.767776], [8.821328, 5.276935, 7.0], [8.749381, 7.915402, 8.883888], [6.544049, 6.596168, 10.767776], [11.170552, 1.319234, 7.0], [11.098606, 3.957701, 8.883888], [8.893274, 2.638467, 10.767776], [1.989493, 9.234636, 7.0], [1.917547, 11.873103, 8.883888], [-0.287785, 10.553869, 10.767776], [4.338717, 5.276935, 7.0], [4.266771, 7.915402, 8.883888], [2.061439, 6.596168, 10.767776], [6.687942, 1.319234, 7.0], [6.615996, 3.957701, 8.883888], [4.410664, 2.638467, 10.767776], [4.122879, 13.192337, 7.0], [8.96522, 0.0, 8.883888], [1.845601, 14.51157, 10.767776], [-2.493117, 9.234636, 7.0], [-2.565063, 11.873103, 8.883888], [8.677435, 10.553869, 10.767776], [-0.143893, 5.276935, 7.0], [-0.215839, 7.915402, 8.883888], [11.026659, 6.596168, 10.767776], [2.205332, 1.319234, 7.0], [2.133386, 3.957701, 8.883888], [-0.071946, 2.638467, 10.767776], [-0.359731, 13.192337, 7.0], [4.48261, 0.0, 8.883888], [-2.637009, 14.51157, 10.767776], [8.605489, 13.192337, 7.0], [0.0, 0.0, 8.883888], [6.328211, 14.51157, 10.767776], [-1.339173, 12.70272, 20.563471], [-2.76143, 10.064253, 18.954538], [-3.375716, 12.043103, 17.501624], [-0.724887, 10.723869, 17.501624], [-1.339173, 12.70272, 16.04871], [-2.76143, 10.064253, 14.439776], [2.733913, 14.021954, 20.563471], [1.311656, 11.383486, 18.954538], [0.69737, 13.362337, 17.501624], [3.348199, 12.043103, 17.501624], [2.733913, 14.021954, 16.04871], [1.311656, 11.383486, 14.439776], [6.806999, 15.341187, 20.563471], [5.384742, 12.70272, 18.954538], [4.770456, 14.681571, 17.501624], [7.421285, 13.362337, 17.501624], [6.806999, 15.341187, 16.04871], [5.384742, 12.70272, 14.439776], [-0.110601, 8.745019, 20.563471], [-1.532858, 6.106552, 18.954538], [-2.147144, 8.085402, 17.501624], [0.503685, 6.766168, 17.501624], [-0.110601, 8.745019, 16.04871], [-1.532858, 6.106552, 14.439776], [3.962485, 10.064253, 20.563471], [2.540228, 7.425785, 18.954538], [1.925942, 9.404636, 17.501624], [4.576771, 8.085402, 17.501624], [3.962485, 10.064253, 16.04871], [2.540228, 7.425785, 14.439776], [8.035571, 11.383486, 20.563471], [6.613314, 8.745019, 18.954538], [5.999028, 10.723869, 17.501624], [8.649857, 9.404636, 17.501624], [8.035571, 11.383486, 16.04871], [6.613314, 8.745019, 14.439776], [1.117971, 4.787318, 20.563471], [-0.304286, 2.148851, 18.954538], [-0.918572, 4.127701, 17.501624], [1.732257, 2.808467, 17.501624], [1.117971, 4.787318, 16.04871], [-0.304286, 2.148851, 14.439776], [5.191057, 6.106552, 20.563471], [3.7688, 3.468084, 18.954538], [3.154514, 5.446935, 17.501624], [5.805343, 4.127701, 17.501624], [5.191057, 6.106552, 16.04871], [3.7688, 3.468084, 14.439776], [9.264143, 7.425785, 20.563471], [7.841886, 4.787318, 18.954538], [7.2276, 6.766168, 17.501624], [9.878429, 5.446935, 17.501624], [9.264143, 7.425785, 16.04871], [7.841886, 4.787318, 14.439776], [2.346543, 0.829617, 20.563471], [-3.990002, 14.021954, 18.954538], [0.31, 0.17, 17.501624], [-1.953459, 14.681571, 17.501624], [2.346543, 0.829617, 16.04871], [-3.990002, 14.021954, 14.439776], [6.419629, 2.148851, 20.563471], [0.083084, 15.341187, 18.954538], [4.383086, 1.489234, 17.501624], [7.033915, 0.17, 17.501624], [6.419629, 2.148851, 16.04871], [0.083084, 15.341187, 14.439776], [10.492715, 3.468084, 20.563471], [9.070458, 0.829617, 18.954538], [8.456172, 2.808467, 17.501624], [11.107001, 1.489234, 17.501624], [10.492715, 3.468084, 16.04871], [9.070458, 0.829617, 14.439776]]}, "relaxed": {"symbols": ["I", "Pb", "I", "I", "Pb", "I", "I", "Pb", "I", "I", "Pb", "I", "I", "Pb", "I", "I", "Pb", "I", "I", "Pb", "I", "I", "Pb", "I", "I", "Pb", "I", "I", "Pb", "I", "I", "Pb", "I", "I", "Pb", "I", "I", "Pb", "F", "F", "Pb", "I", "I", "Pb", "F", "F", "Pb", "I", "I", "Pb", "F", "F", "Pb", "I", "I", "Pb", "F", "F", "Pb", "I", "I", "Pb", "F", "F", "Pb", "I", "I", "Pb", "F", "F", "Pb", "I", "I", "Pb", "F", "F", "Pb", "I", "I", "Pb", "F", "F", "Pb", "I", "I", "Pb", "F", "F", "Pb", "I", "I", "Pb", "F", "F", "Pb", "I", "I", "Pb", "F", "F", "Pb", "I", "I", "Pb", "F", "F", "Pb", "I"], "cell": [[13.44783, 0.0, 0.0], [-4.914288, 15.830804, 0.0], [0.0, 0.0, 27.659277]], "positions": [[6.647396, 9.479034, 7.146355], [6.563651, 11.979456, 9.187657], [4.324025, 10.510061, 11.033723], [9.056162, 5.445007, 7.017582], [8.906188, 8.028458, 8.960219], [6.695372, 6.640602, 10.87143], [11.420276, 1.340842, 7.134674], [11.314442, 4.060288, 8.884174], [9.121554, 2.820868, 10.900991], [2.236055, 9.415182, 7.094753], [2.111578, 11.928533, 9.135684], [-0.169989, 10.47782, 10.908729], [4.648286, 5.435926, 7.004436], [4.45599, 7.999792, 8.983444], [2.177797, 6.574299, 10.746886], [7.012717, 1.369847, 7.133772], [6.856895, 4.057277, 8.936169], [4.610769, 2.727352, 10.80198], [4.333708, 13.309619, 7.257602], [9.207898, 0.099932, 9.145211], [2.060991, 14.557325, 11.02942], [-2.327726, 9.404261, 7.065958], [-2.385839, 11.940163, 9.071419], [8.823201, 10.581648, 10.983966], [0.099651, 5.363667, 6.944965], [-0.03808, 7.983225, 8.858986], [11.175335, 6.67893, 10.774374], [2.49554, 1.279628, 7.069954], [2.378774, 4.020104, 8.809003], [0.161192, 2.81432, 10.783436], [-0.115645, 13.22308, 7.182477], [4.749705, 0.050549, 9.027502], [-2.390757, 14.587047, 10.947372], [8.769735, 13.264272, 7.219474], [0.242345, 0.084018, 9.059619], [6.575488, 14.656675, 11.065495], [-1.443469, 12.662751, 20.589858], [-2.865246, 10.023614, 19.01396], [-3.477401, 11.998561, 17.568255], [-0.824457, 10.693772, 17.593272], [-1.440736, 12.663995, 16.1523], [-2.826861, 10.00854, 14.579019], [2.625166, 13.984384, 20.595523], [1.214438, 11.350713, 19.013846], [0.589249, 13.329254, 17.568529], [3.248466, 12.014416, 17.593503], [2.629671, 13.98697, 16.143565], [1.237169, 11.366663, 14.588879], [6.69729, 15.294567, 20.595636], [5.280995, 12.660733, 19.013323], [4.655923, 14.638333, 17.575773], [7.313039, 13.307907, 17.592596], [6.693076, 15.290977, 16.152519], [5.278105, 12.660489, 14.570592], [-0.213755, 8.708037, 20.588324], [-1.64108, 6.063354, 19.018256], [-2.251659, 8.043698, 17.576543], [0.4036, 6.730588, 17.612049], [-0.210213, 8.709028, 16.17255], [-1.610796, 6.045767, 14.625302], [3.863123, 10.027322, 20.595403], [2.443661, 7.392474, 19.018079], [1.831589, 9.376374, 17.584712], [4.488855, 8.046156, 17.596621], [3.870488, 10.031121, 16.150829], [2.448055, 7.412043, 14.622385], [7.934722, 11.338531, 20.594451], [6.512623, 8.706178, 19.015944], [5.905359, 10.684644, 17.574315], [8.549738, 9.354716, 17.585694], [7.933977, 11.338929, 16.143442], [6.5205, 8.716302, 14.55067], [1.013335, 4.745669, 20.587919], [-0.417887, 2.097612, 19.018411], [-1.034339, 4.076665, 17.589522], [1.625184, 2.758416, 17.60871], [1.012393, 4.743439, 16.186336], [-0.431712, 2.083225, 14.625479], [5.091733, 6.065981, 20.594649], [3.665391, 3.426719, 19.017448], [3.060698, 5.412658, 17.585301], [5.704643, 4.086623, 17.588503], [5.094944, 6.069679, 16.155043], [3.628241, 3.448084, 14.605054], [9.160726, 7.383152, 20.593272], [7.734559, 4.7447, 19.017303], [7.129931, 6.726903, 17.56674], [9.764516, 5.403303, 17.592551], [9.156916, 7.383479, 16.152023], [7.73565, 4.742822, 14.551405], [2.241049, 0.785049, 20.589693], [-4.099209, 13.973509, 19.014267], [0.198255, 0.11602, 17.581496], [-2.061694, 14.636093, 17.59066], [2.238305, 0.781635, 16.164448], [-4.121704, 13.95898, 14.579243], [6.310805, 2.108608, 20.595037], [-0.021885, 15.300988, 19.015312], [4.276553, 1.448427, 17.569777], [6.922509, 0.139633, 17.586115], [6.311838, 2.106746, 16.147012], [-0.046999, 15.31627, 14.562463], [10.380426, 3.424715, 20.594614], [8.960615, 0.783877, 19.017766], [8.339487, 2.761869, 17.567792], [10.985188, 1.442102, 17.600634], [10.373131, 3.418814, 16.162321], [8.956624, 0.772936, 14.55443]]}}, "notes_on_the_results": {"warnings": ["One barrier is too near zero for this method to settle the type of alignment.", "In this cell PbI₂ ripples by 0.3 Å from crest to trough, in r²SCAN+rVV10. The spacing is between the faces' mean heights, and the binding is against the sheets held in that shape."]}, "run_times": ["HSE06 bands of a free sheet in our DFT code, on 12×12 k-points, 2 runs (3 to 6 atoms): 50 to 80 s each on 16 vCPUs (AMD EPYC, Intel Xeon).", "HSE06 bands of a free sheet with spin–orbit coupling in our DFT code, on 12×12 k-points, 2 runs (3 to 6 atoms): 552 to 5,433 s each on 16 vCPUs (Intel Xeon).", "r²SCAN bands of a free sheet with spin–orbit coupling in our DFT code, on 24×24 k-points, 2 runs (3 to 6 atoms): 36 to 59 s each on 16 vCPUs (Intel Xeon).", "relaxation in r²SCAN+rVV10, in our DFT code (108 atoms): 184 s on 16 vCPUs (AMD EPYC).", "single point in r²SCAN+rVV10, in our DFT code, 3 runs (36 to 108 atoms): 38 to 124 s each on 16 vCPUs (AMD EPYC, Intel Xeon)."]}